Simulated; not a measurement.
{"formula": "TlInNpCl6", "space_group": "P4_2nm", "property": "relaxed structure and formation energy", "method": {"name": "r²SCAN+U (U = 1 eV on Np)", "program": "dft", "known_error": "On 18 oxides and halides of Np and Pu in our tests, each left out of the fit of its elements' energies, it missed measured formation enthalpies by 0.04 eV per atom on average, but, partly against estimated enthalpies, it put some halides 0.05 to 0.27 too low."}, "notes": ["A learned potential took the relaxation's first steps, and DFT finished it. No distortion of lower symmetry was looked for, except any that an order of spins or orbitals brings, so the crystal may be unstable against one.", "The values with spin–orbit coupling rest on a further run, with no atom moved and the spins started along c. All the others leave it out.", "The hull is built from a list of measured and predicted phases of these elements, in the same method. Most of those were relaxed by a learned potential and then loosely by DFT, which in a few left the potential's cell as it was.", "The energies of the metals with a U, and of O₂, F₂ and Cl₂, each have a shift that is fitted to measured formation enthalpies.", "In our tests on halides, partly against estimated enthalpies, the method favoured trivalent Np too much, by up to 0.25 eV per atom, which bears on the energy above the hull.", "A label such as Cl1 counts that element's sites, in the structure's order.", "The formation energy is relative to hcp Tl, tetragonal In, Np's fitted energy and Cl₂'s fitted energy.", "Our list of phases has no other structure of this formula, so none was compared.", "The moments on neptunium are the spins alone, without the orbital moment, which opposes the spin and is usually as large or larger. The real moments on neptunium, and their order, may be quite different, or they may vanish.", "Neptunium has no stable isotope, so this crystal is radioactive.", "The formation energy isn't corrected for spin–orbit coupling.", "In our tests on NpO₂ and PuO₂, the gap in r²SCAN+U was 0.9 to 1.4 eV too narrow (against the measured gaps in McCleskey et al., J. Appl. Phys. 113, 013515, 2013).", "r²SCAN+U can choose the wrong magnetic order, or give one to a crystal that really has none."], "caution": "Some of these results are doubtful; see the notes after them.", "structure": {"cell": {"a": 6.997, "c": 13.44}, "sites": [["Tl", "2a", 0, 0, 0], ["In", "2a", 0, 0, 0.3302], ["Np", "2a", 0, 0, 0.664], ["Cl", "4c", 0.1795, 0.1795, 0.5197], ["Cl", "4c", 0.1837, 0.1837, 0.805], ["Cl", "4c", 0.2358, 0.2358, 0.1654]], "relaxed_in": "r²SCAN+U (U = 1 eV on Np)", "before_relaxation": {"source": "a calculated one from the Alexandria database", "space_group": "P4_2nm", "cell": {"a": 7.048, "c": 13.539}, "sites": [["Tl", "2a", 0, 0, 0], ["In", "2a", 0, 0, 0.3324], ["Np", "2a", 0, 0, 0.6652], ["Cl", "4c", 0.1776, 0.1776, 0.5212], ["Cl", "4c", 0.1826, 0.1826, 0.8053], ["Cl", "4c", 0.2377, 0.2377, 0.1671]]}}, "values": {"formation_energy_eV_per_atom": -1.652, "energy_above_hull_meV_per_atom": 143, "band_gap_eV": 1.34, "gap_is_direct": false, "least_direct_gap_eV": 1.38, "density_g_per_cm3": 3.88, "volume_Å3_per_atom": 36.56, "magnetic_order": "ferromagnetic", "kind_of_order_is_decided_in_this_method": false, "net_moment_μB_per_formula_unit": 3.0, "band_gap_with_spin_orbit_eV": 1.29, "dimensions_of_bonding": 3, "is_polar": true, "nearest_neighbours_Å": {"Np–Cl": 2.61, "In–Cl": 3.11, "Tl–Cl": 3.18}, "neighbours": {"Tl": "6 Cl (2 at 3.18, 2 at 3.19 and 2 at 3.22 Å) [TlCl₆ octahedron, angles 69 to 99°]", "In": "6 Cl (2 at 3.11, 2 at 3.15 and 2 at 3.22 Å) [InCl₆ octahedron, angles 70 to 99°]", "Np": "6 Cl (2 at 2.61 and 4 at 2.63 Å) [NpCl₆ octahedron, angles 85 to 94°]", "Cl1": "1 Np at 2.63 Å, 1 In at 3.11 Å and 1 Tl at 3.18 Å", "Cl2": "1 Np at 2.63 Å, 1 In at 3.15 Å and 1 Tl at 3.19 Å", "Cl3": "1 Np at 2.61 Å, 1 In at 3.22 Å and 1 Tl at 3.22 Å"}, "lowest_mixture_of_other_formulas": [{"formula": "TlInCl3", "space_group": "P-3", "share_of_atoms": 0.556, "formation_energy_eV_per_atom": -1.263, "structure_is_by_analogy": true}, {"formula": "NpCl3", "space_group": "P6_3/m", "share_of_atoms": 0.444, "formation_energy_eV_per_atom": -2.461, "structure_is_from": "the Materials Project"}], "energy_above_that_mixture_meV_per_atom": 143}, "notes_on_the_results": {"notes": ["Another state ties with parallel spins, which are shown by convention.", "The lowest orders that were compared lie within 1 meV per magnetic atom of each other, so in this method the crystal would order only below about 10 K, if at all, unless other pairs of spins couple more strongly.", "Through its 6 Cl, Tl shares edges with 1 In and 1 Np, and corners with 4 In and 4 Np. Through its 6 Cl, In shares edges with 1 Tl and 1 Np, and corners with 4 Tl and 4 Np. Through its 6 Cl, Np shares edges with 1 Tl and 1 In, and corners with 4 Tl and 4 In.", "The magnetic order is undecided, since the lowest states are too close to rank with confidence.", "The gap depends on the order: in r²SCAN+U and on the same k-points, another state, with opposed spins and no net moment, has a gap that is 0.13 eV wider.", "Occupations of the f shells' natural orbitals, out of 1 for each spin, with U = 1 eV on Np: Np, majority 1.00 × 3, 0.15 × 3, 0.00 and minority 0.10 × 2, 0.09, 0.03 × 3, 0.00. These 5f orbitals are found without spin–orbit coupling, which would mix them, so the real states are combinations of them.", "The electrons with a U may settle in several states, and this is the lowest that a search found in this cell.", "The band gap is indirect, from Γ to R. Both edges of the gap belong to the majority spin. The least direct gap within one spin lies at Γ."]}, "run_times": {"relaxation_and_ground_state": ["The learned potential PET-OMat, first guess at the structure, which DFT may not use (18 atoms): 10 s on 4 vCPUs (Intel Xeon).", "r²SCAN+U single point, 13 runs: from 33 s (18 atoms, 8 k-points, spin-polarised, light settings) to 2.7 min (36 atoms, 9 k-points, spin-polarised, light settings) on 4 vCPUs (Intel Xeon), summing to 18 min.", "r²SCAN+U single point (36 atoms, 9 k-points, spin-polarised, light settings): 44 s on 16 vCPUs (Intel Xeon).", "r²SCAN+U search for the lowest filling of the orbitals, 2 runs (18 atoms, 8 k-points, spin-polarised, light settings): 33 to 39 s each on 4 vCPUs (Intel Xeon).", "r²SCAN+U relaxation, 4 runs (spin-polarised): from 84 s (18 atoms, 64 k-points, 2 steps) to 9.3 min (36 atoms, 32 k-points, 2 steps) on 16 vCPUs, summing to 17 min.", "r²SCAN+U single point with band energies, 3 runs (18 atoms, spin-polarised): from 37 s (8 k-points, bands at 12 k-points) to 97 s (64 k-points, bands at 22 k-points) on 16 vCPUs, summing to 3.4 min.", "r²SCAN+U+SOC single point with band energies (18 atoms, 8 k-points, bands at 12 k-points): 2.8 min on 16 vCPUs (Intel Xeon).", "Together these used 7.6 vCPU-hours."]}}